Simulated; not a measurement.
{"formula": "Li5Ni3Ti2O10", "space_group": "P-1", "property": "effective masses", "method": {"name": "r²SCAN+U without spin–orbit coupling or phonons, as the bare bands' conductivity masses, averaged over each edge's carriers at 300 K", "program": "The DFT code and BoltzTraP2 26.3.1"}, "notes": ["A carrier's mass is the harmonic mean over directions.", "The distance to the next band is the least at one k-point, among the states within 0.1 eV of the edge.", "A density-of-states mass is that of one band with both spins which would hold as many carriers.", "The moments are held in their order, which a real crystal may have lost at 300 K. Another order, even of nearly the same energy, can halve or double a heavy mass.", "These masses can depend strongly on the U, and with the same U two codes differed by a quarter in one of our tests. Real carriers in such a crystal may hop as small polarons, which are left out.", "Coordinates of k are in the reciprocal axes of the conventional cell.", "The remaining notes are on the crystal's structure and ground state.", "In our tests on oxides of divalent Mn or Ni, the gap in r²SCAN with a U was mostly too narrow, by up to 1.8 eV.", "r²SCAN+U can choose the wrong magnetic order, or give one to a crystal that really has none."], "caution": "Some of these results are doubtful; see the notes after them.", "structure": {"cell": {"a": 5.053, "b": 5.087, "c": 7.659, "alpha": 108.74, "beta": 101.26, "gamma": 100.74}, "sites": [["Li", "1a", 0, 0, 0], ["Li", "2i", 0.092, 0.1964, 0.7049], ["Li", "2i", 0.2787, 0.5984, 0.1034], ["Ni", "1f", 0.5, 0, 0.5], ["Ni", "2i", 0.1969, 0.3936, 0.3994], ["Ti", "2i", 0.3946, 0.7828, 0.8068], ["O", "2i", 0.063, 0.6091, 0.8424], ["O", "2i", 0.1764, 0.8047, 0.5581], ["O", "2i", 0.279, 0.0127, 0.2709], ["O", "2i", 0.3637, 0.1767, 0.9583], ["O", "2i", 0.4512, 0.4166, 0.6554]], "relaxed_in": "r²SCAN+U (U = 2.4 eV on Ni and 1.4 eV on Ti)", "starting_structure": "a calculated one from the Materials Project"}, "values": {"electron_mass_mₑ": 3.0, "electron_masses_by_direction_mₑ": {"at 21° from [110]": 1.5, "at 11° from [1−11]": 3.3, "at 25° from [011]": 35}, "electron_density_of_states_mass_mₑ": 3.0, "effective_density_of_conduction_states_at_300_K_per_cm3": 1.3e+20, "conduction_bottom_at": "zone-boundary point k = (0.5, −0.5, 0)", "distance_to_the_next_conduction_band_of_its_spin_eV": 2.35, "distance_to_the_conduction_bottom_of_the_other_spin_eV": 1.87, "hole_mass_mₑ": 3.2, "hole_masses_by_direction_mₑ": {"at 10° from b": 1.6, "at 23° from [111]": 6.0, "at 4° from [10−1]": 8.5}, "hole_density_of_states_mass_mₑ": 5.3, "effective_density_of_valence_states_at_300_K_per_cm3": 3.1e+20, "valence_top_at": "zone-boundary point k = (0.5, −0.5, 0.5)", "distance_to_the_next_valence_band_of_its_spin_eV": 0.12, "distance_to_the_valence_top_of_the_other_spin_eV": 0.63}, "ground_state": {"method": "r²SCAN+U", "program": "dft", "energy_above_hull_meV_per_atom": 18, "magnetic_order": "ferromagnetic", "kind_of_order_is_decided_in_this_method": false}, "notes_on_the_results": {"notes": ["HSE06 puts the valence top at Γ, so the holes' masses may differ from these.", "The gap of these bands, 0.71 eV, is well under HSE06's, 1.90, but HSE06 can overstate the gaps of such compounds, so either may be the nearer.", "The remaining notes are on the crystal's structure and ground state.", "The magnetic order is undecided, since the lowest states are too close to rank with confidence.", "The gap depends on the order: in r²SCAN+U and on the same k-points, another state, with opposed spins and no net moment, has a gap that is 0.17 eV wider."], "on_the_method": {"known_error": "We have no test on magnets or on bands as narrow as its electrons' and holes', whose masses depend strongly on the functional and the U, and whose real carriers often hop as small polarons."}}, "run_times": {"this_property": ["r²SCAN+U single point with band energies, 5 runs (20 atoms, 270 k-points, spin-polarised): from 44 s (bands at 162 k-points) to 2.1 min (bands at 320 k-points) on 16 vCPUs (Intel Xeon), summing to 5.9 min.", "BoltzTraP2, band interpolation and Boltzmann transport (20 atoms, 5 bands, 684 irreducible k-points): 13 s on 4 vCPUs (AMD EPYC).", "Together these used 95 vCPU-minutes."]}}